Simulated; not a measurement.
{"formula": "SrAu2In6", "space_group": "P4/mmm", "property": "electric field gradients and quadrupole couplings", "method": {"name": "r²SCAN", "program": "dft", "known_error": "These runs use's own PAW data, which differ from the ground state's."}, "notes": ["The gradients are for atoms at rest. Vzz is the tensor's principal value of largest size. A coupling is the size of eQVzz/h, for the isotope's tabulated quadrupole moment Q (Stone, IAEA, INDC(NDS)-0833, 2021). A site's number counts its element's sites in the structure's order.", "Spin–orbit coupling is left out, which can move the gradients at and beside Au and In. In our tests it moved some heavy elements' by next to nothing, and Bi's in Bi₂Se₃ by over half.", "At Sr, In2 and In3, a coarser mesh of k-points may change the gradient by up to a quarter, or by 0.04 × 10²¹ V/m² where it is small."], "caution": "Some of these results are doubtful; see the notes after them.", "structure": {"cell": {"a": 4.487, "c": 11.335}, "sites": [["Sr", "1a", 0, 0, 0], ["Au", "2h", 0.5, 0.5, 0.1193], ["In", "1b", 0, 0, 0.5], ["In", "1d", 0.5, 0.5, 0.5], ["In", "4i", 0, 0.5, 0.2763]], "relaxed_in": "r²SCAN", "starting_structure": "a calculated one from the Alexandria database"}, "values": {"sites": {"Sr": {"Vzz_1e21_V_per_m2": 3.85, "asymmetry": 0.0, "isotope": "87Sr", "quadrupole_coupling_size_MHz": 28.4, "highest_NQR_line_MHz": 4.73}, "Au": {"Vzz_1e21_V_per_m2": -20.3, "asymmetry": 0.0, "Vzz_axis": "along c (towards a neighbouring Au)", "isotope": "197Au", "quadrupole_coupling_size_MHz": 269, "highest_NQR_line_MHz": 134}, "In1": {"Vzz_1e21_V_per_m2": null}, "In2": {"Vzz_1e21_V_per_m2": 3.56, "asymmetry": 0.0, "isotope": "115In", "quadrupole_coupling_size_MHz": 66.5, "highest_NQR_line_MHz": 11.1}, "In3": {"Vzz_1e21_V_per_m2": -4.86, "asymmetry": 0.49, "isotope": "115In", "quadrupole_coupling_size_MHz": 90.7, "highest_NQR_line_MHz": 14.8}}}, "ground_state": {"method": "r²SCAN", "program": "dft", "energy_above_hull_meV_per_atom": 102, "magnetic_order": "none"}, "notes_on_the_results": {"notes": ["In 10²¹ V/m², Vzz comes out as −0.05 (asymmetry 0.00) at In1. That isn't given as a value, since it changes much with the k-points.", "By Löwdin's projections in the DFT code, Au's d orbitals hold 9.67 electrons, and dxy + dx²−y² − (dxz + dyz)/2 − dz² is 0.00, with z along the axis of Vzz. These counts move charge from anions to cations, so they compare only between sites with like neighbours, and to about 0.03 electron. A positive imbalance makes Vzz more positive, but uneven p orbitals, which aren't counted, often outweigh it.", "The gradient at Au is less sure than the known error says. Those of linear gold(I) were 11 to 38% too small, and those of square-planar gold(III) up to 1.9 mm/s off, most of all where the measured one is near zero."]}, "run_times": {"this_property": ["r²SCAN single point with electric field gradients (9 atoms, 1,620 k-points): 2.0 min on 4 vCPUs (Intel Xeon).", "r²SCAN single point with electric field gradients on a coarser k-mesh as a check (9 atoms, 784 k-points): 24 s on 4 vCPUs (Intel Xeon).", "r²SCAN single point (9 atoms, 384 k-points): 24 s on 4 vCPUs (AMD EPYC).", "Together these used 11 vCPU-minutes."]}}